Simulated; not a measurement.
{"formula": "Zr2Cu3Ga4", "space_group": "Cmce", "property": "optical response and colour of a metal", "method": {"name": "r²SCAN", "program": "dft", "known_error": "In our tests on 21 metals, its reflectance near 633 nm missed the measured one by 4 percentage points in the median, but by 19 to 28 in copper, TiN and AuAl₂, and in an earlier test by 38 in VN."}, "notes": ["The spectrum is that of independent particles, without local fields or spin–orbit coupling. The free electrons' damping isn't calculated, but taken as 0.1 eV. The transitions between bands are smeared by 0.1 eV, and their lifetimes, which would smooth peaks and dips, are left out.", "A reflectance is a flat surface's at normal incidence, and the colour is that of its mirror reflection in daylight. They and ε are means over polarisations. The film is free-standing and has that mean ε, and the sunlight is AM1.5G. The sphere is far smaller than the wavelength, and a value for a range is a mean over photon energy.", "r²SCAN puts the filled d bands of Cu too high, so any transitions from them begin too low, in a true metal by some tenths of an eV.", "The lowest plasmon is taken as the first energy at which ε₁ rises through zero with an ε₂ under 2, or under 5 if that zero is sharp. The strongest peak of energy loss can lie far higher. Over 8 eV ε₁ often grazes zero, so the plasmon can be many eV wide, and another zero could have counted. Its energy hasn't been tested against measurement."], "structure": {"cell": {"a": 5.372, "b": 14.33, "c": 7.201}, "sites": [["Zr", "8f", 0, 0.1026, 0.3985], ["Cu", "4a", 0, 0, 0], ["Cu", "8e", 0.25, 0.2655, 0.25], ["Ga", "8e", 0.25, 0.4371, 0.25], ["Ga", "8f", 0, 0.1767, 0.0194]], "relaxed_in": "r²SCAN", "starting_structure": "a calculated one from the Alexandria database"}, "values": {"unscreened_plasma_energy_of_free_electrons_eV": 3.65, "least_unscreened_plasma_energy_over_polarisations_eV": 3.01, "polarisation_of_plasmon_and_onset": "along c", "lowest_plasmon_eV": 15.78, "interband_onset_eV": null, "reflectance_percent": {"450 nm": 46, "550 nm": 49, "633 nm": 55, "650 nm": 55}, "permittivity_at_633_nm": {"ε1": -2.0, "ε2": 19}, "interband_ε2": {"0.5 eV": 70, "0.75 eV": 58, "1 eV": 43, "1.25 eV": 28, "1.5 eV": 24, "2 eV": 18, "3 eV": 15, "5 eV": 12}, "plasmonic_quality_−ε1/ε2_at_633_nm": 0.1, "colour_CIELAB": {"L*": 76, "a*": 3, "b*": 4, "C*": 5}, "sunlight_absorbed_by_an_opaque_piece_percent": 42, "daylight_through_a_10_nm_film_percent": 28, "width_of_hyperbolic_range_eV": 0.0, "absorption_of_a_small_sphere_in_water_um2_per_um3": {"400 to 700 nm": 15, "700 to 1350 nm": 5.3}, "mean_interband_ε2_from_800_to_2500_nm": 43}, "ground_state": {"method": "r²SCAN", "program": "dft", "energy_above_hull_meV_per_atom": 7, "magnetic_order": "none"}, "notes_on_the_results": {"notes": ["The free electrons' plasma energy is 3.65 eV (3.6 along a, 3.0 along b and 4.2 along c). The plasmon is given for light polarised along c, where the crystal conducts best. That polarisation's ε₁ first rises through zero at 2.14 eV, but with an ε₂ of 15 that is too damped to count as a plasmon. The lowest zero that is sharp, or has little loss, is the plasmon at 15.78 eV.", "For light polarised along c, the ε₂ of the transitions between bands is already over 1 at 0.3 eV, the lowest energy that is looked at, so no onset is given. A clear window, in which it stays under 1 just above the plasmon, is looked for only where the plasmon lies under 5 eV.", "At 633 nm, depending on the polarisation, it reflects 57% along a, 54% along b and 55% along c, a contrast of 3 points.", "The absorption of a small sphere of it in water has no strong, clear peak between 0.5 and 5 eV, but rises to 44 μm² per μm³ by 5 eV. The sphere's plasmon needs ε₁ near −3.5 and a small ε₂.", "From 0.34 eV to 0.81 eV, ε₁ is negative for one polarisation and positive for another, and that is the widest of several such stretches. But to count as hyperbolic it has to be larger in size than ε₂ in both, and no such range is 0.05 eV wide. Within that stretch it comes nearest at 0.51 eV, where ε is −9.0 + 88i along a, 21 + 79i along b and −52 + 70i along c."]}, "run_times": {"this_property": ["r²SCAN single point with independent-particle optics (18 atoms, 216 k-points, 108-point k-mesh for the optics, 239 bands, k·p interpolation between the k-points): 66 s on 16 vCPUs (AMD EPYC)."]}}